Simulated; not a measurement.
{"film": "amorphous In–Zn oxide (In:Zn = 1:3)", "defect": "one H in an oxygen vacancy", "method": "Plane-wave PAW DFT in VASP 6.6.1, with the potentials In_d, Ga_d_GW, Zn, O and H, at 450 eV, in a periodic amorphous cell of about 72 metal atoms, made self-consistent at the one k-point (¼, ¼, ¼). Each run begins with a rough one in PBEsol, which in a charged cell gives a BRMIX warning, as it starts from neutral atoms. Every run is a single point at a structure that r²SCAN relaxed in our DFT code, in a cell that a learned potential had quenched. A defect's structure is a minimum from a search about one site. It needn't be the lowest there, nor its charge the stable one. The cell has one defect for about 100 O, and a uniform background cancels any charge. Its O are matched to the perfect film's by the least movement, which also names any vacant site, and a distance from the defect is from the nearest of that site and its H. r²SCAN and LAK are meta-GGAs, and HSE06 is a screened hybrid. A hyperfine coupling, as ESR or ENDOR sees it, is between the cell's one unpaired electron and a nucleus, with the atoms at rest, scalar relativity and no spin–orbit coupling. It has an isotropic (Fermi contact) part and a dipolar one, and its principal values include both. The core's polarisation is included for O, and left out for the metals. The nuclear g-factors are 5.586 for ¹H, −0.758 for ¹⁷O, 1.231 for ¹¹⁵In, 1.344 for ⁶⁹Ga and 0.350 for ⁶⁷Zn, from PySCF's table. An atom's spin is that within its own sphere, so the atoms' spins add up to less than one, and H's small sphere holds only about 37% of a neutral H atom's. The spread is the share of the atoms over which the spin lies, by the participation ratio of their spins' sizes. The pattern's standard deviation is that in field of all the ESR lines together, resolved splittings included, from the couplings of all the cell's In, Ga and H, taken as those isotopes, over all directions, at a g of 2 and in a much greater field. It isn't one line's width, and where one nucleus gives most of it, ESR may see separate lines. In, Ga and Zn count as bonded to O within 2.65, 2.35 and 2.5 Å, and to H within 2.45, 2.2 and 2.25, and H to O within 1.3. Sites with no such form, which can be most of them, give no value. Two sites that lead to one form count once, and a quantity is over those that have it in all its methods.", "film's_making": "The film is modelled by 7 cubic, periodic and stoichiometric cells of 153 atoms, with no surface and no hydrogen of their own. A learned potential cooled each from a melt, at 30 K/ps from 1,900 to 700 K, at no pressure. Most compositions were cooled more slowly, but those like this one then tend to crystallise. 3 more of this film's cells were dropped for beginning to crystallise. r²SCAN relaxed the cells to zero pressure, though a cube keeps a shear stress of about 1 GPa, and aged them: it put a vacancy (neutral, and +2) or a proton at each O, or a hydride beside each metal atom, relaxed, undid that and relaxed again, and kept any form that was over 0.04 eV lower with no O–O or metal–metal bond. A wider search can still find lower ones. A sputtered or ALD film isn't made so, and its structure may differ.", "known_errors": "Such a form is almost never the stable one, and many sites have none. Of about 2,100, 99% lay over the mean of the two neighbouring charges in HSE06, and a neutral H atom by 1.7 to 3.2 eV. In eight small radicals in r²SCAN, each element's largest principal values were on average within 3% of those of PySCF with all electrons. In another, whose spin lies in a p orbital of O, r²SCAN's isotropic part there was 50% too large, and HSE06's 4%. At a Zn with spin in its d shell, the core's term that is left out can exceed the isotropic coupling. In six defects' cells in r²SCAN, four k-points moved the largest isotropic coupling by at most 3%, though in three the gap closed, so a larger cell, which wasn't tried, might not hold the electron so. LAK's and HSE06's values are at r²SCAN's structure, and would differ at their own. No second code has repeated a film.", "lab_check": "Against the largest principal values at ten nuclei, of interstitial Zn in ZnSe, H in CaF₂, muonium in MgO and the radicals ZnH, GaO and InO, HSE06's median miss was 5%, with eight within 30%, which passes our bars of 15% and three quarters. r²SCAN's was 5%, and LAK's 6%. But the only Ga and In among them, in GaO and InO, were 46 and 68% too small in HSE06, 30 and 44% in r²SCAN, and 10 and 12% in LAK. We found no measured coupling of a vacancy, or in a film.", "summary_of": "Hyperfine couplings", "density_g/cm³": 6.03, "cells": 3, "the standard deviation of the whole ESR pattern at charge 0 (with one electron trapped on metals), in mT": {"values": 4, "how_many_of_those_are_of_a_form_that": {"is shallow in r²SCAN, and may ionise in a larger cell": 3, "lies over another that a wider search found at its site": 1, "relaxes to another structure in HSE06": 1}, "mean": {"r²SCAN": 166.4, "LAK": 169.3, "HSE06": 180.8}, "standard_deviation": {"r²SCAN": 193.2, "LAK": 213.2, "HSE06": 209.5}, "least": {"r²SCAN": 16.9, "LAK": 12.5, "HSE06": 13.7}}, "¹H's isotropic coupling at an H that isn't a hydroxyl's at charge 0 (with one electron trapped on metals), in MHz": {"values": 4, "how_many_of_those_are_of_a_form_that": {"is shallow in r²SCAN, and may ionise in a larger cell": 3, "lies over another that a wider search found at its site": 1, "relaxes to another structure in HSE06": 1}, "mean": {"r²SCAN": 74, "LAK": 68, "HSE06": 68}, "standard_deviation": {"r²SCAN": 75, "LAK": 72, "HSE06": 71}, "least": {"r²SCAN": 9, "LAK": 7, "HSE06": 6}, "most": {"r²SCAN": 163, "LAK": 155, "HSE06": 151}}}